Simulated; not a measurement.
{"formula": "LiNpI6", "space_group": "P-31m", "property": "electric field gradients and quadrupole couplings", "method": {"name": "r²SCAN+rVV10", "program": "dft", "known_error": "In our tests on 74 crystals, none a known magnet or with a U, 83 quadrupole couplings lay typically 10% from the measured ones, but small ones can be far off, and in four salts with nearly degenerate d orbitals Fe's Mössbauer splittings were mostly 1.6 to 3 times too large."}, "notes": ["The gradients are for atoms at rest. Vzz is the tensor's principal value of largest size. A coupling is the size of eQVzz/h, for the isotope's tabulated quadrupole moment Q (Stone, IAEA, INDC(NDS)-0833, 2021).", "Spin–orbit coupling is left out, which can move the gradients at and beside Np and I. In our tests it moved some heavy elements' by next to nothing, and Bi's in Bi₂Se₃ by over half.", "The remaining notes are on the crystal's structure and ground state.", "A partly filled 5f shell has several states in r²SCAN, and a calculation can end in one that is up to 0.1 eV per atom above the lowest, with another gap and another ranking of the magnetic orders.", "The ground state's moments on neptunium are the spins alone, without the orbital moments that spin–orbit coupling brings. The real moments on neptunium, and their order, may be quite different, or they may vanish.", "r²SCAN puts the filled 5f levels of neptunium too high and the empty ones too low, so the real gap may be much wider than r²SCAN's, as it was by 1.5 to 2 eV in our tests of three dioxides.", "r²SCAN+rVV10 can choose the wrong magnetic order, or give one to a crystal that really has none."], "caution": "Some of these results are doubtful; see the notes after them.", "values": {"sites": {"Li": {"Vzz_1e21_V_per_m2": 0.007, "asymmetry": 0.02, "isotope": "7Li", "quadrupole_coupling_size_MHz": 0.0065, "highest_NQR_line_MHz": 0.0032}, "Np": {"Vzz_1e21_V_per_m2": null}, "I": {"Vzz_1e21_V_per_m2": 20.4, "asymmetry": 0.37, "Vzz_axis": "at 18° to its shortest bond (to Np)", "isotope": "127I", "quadrupole_coupling_size_MHz": 339, "highest_NQR_line_MHz": 99.2}}}, "structure": {"cell": {"a": 7.164, "c": 7.093}, "sites": [["Li", "1a", 0, 0, 0], ["Np", "1b", 0, 0, 0.5], ["I", "6k", 0.3272, 0, 0.2512]], "relaxed_in": "r²SCAN+rVV10", "starting_structure": "a calculated one, made by putting other elements into a structure from the Materials Project or the Crystallography Open Database and relaxing it with the learned potential PET-OMat"}, "ground_state": {"method": "r²SCAN+rVV10", "program": "dft", "energy_above_hull_meV_per_atom": 91, "magnetic_order": "antiferromagnetic"}, "notes_on_the_results": {"notes": ["In 10²¹ V/m², Vzz comes out as −1.27 (asymmetry 0.92) at Np. That isn't given as a value, since the f shell may be partly filled, and this calculation can't be relied on for which of its orbitals are filled.", "By Löwdin's projections, I's p orbital along the axis of Vzz holds 1.61 electrons, and the two across it 1.79 each on average. These counts move charge from anions to cations, so they compare only between sites with like neighbours, and to about 0.03 electron. In our tests an imbalance of under 0.2 electron followed the gradient poorly.", "The gradients are those of the magnetic state, whose order, uneven filling of the orbitals or slight distortion can give a site a gradient or an asymmetry that the structure's symmetry forbids. Where it makes a site's atoms differ, the largest is given. Vzz runs from +18.7 to +20.4 at I. An NQR line leaves out the hyperfine field of that order, which would split it.", "Where the asymmetry is near 1, Vzz's sign and axis say little.", "The remaining notes are on the crystal's structure and ground state.", "The crystal's relaxation moved far from the starting structure.", "The crystal's relaxation began in space group C2/m with 8 atoms in the primitive cell, and ended within 0.03 Å of the higher symmetry of space group P-31m."]}, "run_times": {"this_property": ["r²SCAN+rVV10 single point with electric field gradients (16 atoms, 80 k-points, spin-polarised): 4.2 min on 16 vCPUs (Intel Xeon).", "r²SCAN+rVV10 single point (16 atoms, 80 k-points, spin-polarised): 2.5 min on 16 vCPUs (Intel Xeon).", "Together these used 1.8 vCPU-hours."]}}